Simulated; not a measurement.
{"material": "amorphous N₅₂Si₄₈ at 2.627 g/cm³", "family": "covalent amorphous films", "design": {"base": "Si", "second": "N", "second_percent": 52, "third": null, "third_percent": 0, "fourth": null, "fourth_percent": 0, "packing": 89}, "nominal_atomic_percent": {"N": 52.0, "Si": 48.0}, "method": "One cell of this glass, which learned potentials quenched from the melt and DFT then relaxed. One cell's values scatter about the glass's. Springs hindered gas molecules from forming while it was hot, and where there is Si they also hinder any O from bonding to C or H. The density is an input. So fast a quench leaves far more dangling bonds than a real film has, and the composition may really crystallise or unmix. VASP then calculated the cells in r²SCAN+rVV10 at one k-point, without spin. A cell counts as relaxed if no force is over 0.15 eV/Å. A learned potential proposes how the ions follow a strain or a field, and directions in which it slides are pinned. That can leave one cell's modulus a fifth too high. The moduli are Voigt's averages, an upper bound. Neighbours are counted within 0.4 Å of the sum of their covalent radii but not across four-membered rings, and their means are over the atoms other than hydrogen. The mean bond length averages each kind of bond's median, and leaves out bonds to hydrogen. The formation energy is from the elements' crystals and molecules, whose runs had their own cutoff and k-meshes, with no correction. The electrons' responses are plain r²SCAN's. The spectrum is of independent electrons on a finer mesh, with the empty bands raised by HSE06's shift. The index is at 633 nm, from ε∞ in a finite field, with that spectrum's dispersion. A defect's absorption can pull a cell's index below √ε∞.", "check_against_measurements": {"summary": "Against measurements on deposited films, at their measured densities, this method's mean error, and its root-mean-square error in a change, were: Young's modulus 15% high and 31% (9 cases, and 4 with no value); index 31% high and 76% (10 cases, and 7 with no value); dielectric constant κ 4% low and 23% (13 cases, and 1 with no value). Over amorphous materials of all sorts, they were 1% high and 2% for 50 bond lengths, and 1% high and 13% for 53 coordination numbers. The index did no better than predicting no change. No formation energy or thermal conductivity was compared.", "properties": {"Young's modulus": {"bar": "missed, with an error in a change of 31%, against a bar of 22% and 143% for predicting no change", "least_change_taken_as_resolved": "37%"}, "dielectric constant κ": {"bar": "missed, with an error in a change of 23%, against a bar of 15% and 40% for predicting no change", "least_change_taken_as_resolved": "27%"}, "mean bond length": {"bar": "missed, with an error in a change of 2.7% among films, against a bar of 2% and 22% for predicting no change", "least_change_taken_as_resolved": "4%"}, "mean coordination number": {"bar": "missed, with an error in a change of 13% (15% among films), against a bar of 10% and 69% for predicting no change", "least_change_taken_as_resolved": "17%"}}, "failed": {"refractive index": "an error in a change of 76%, against a bar of 3.5% and 18% for predicting no change"}}, "atoms_in_the_cell": {"N": 52, "Si": 48}, "density_g_per_cm3": 2.627, "youngs_modulus_gpa": 207.723, "mean_coordination": 3.4, "mean_bond_length_angstrom": 1.807, "formation_energy_ev_per_atom": -0.879, "pressure_gpa": -4.629, "bulk_modulus_gpa": 131.487, "shear_modulus_gpa": 83.983, "hse06_gap_between_levels_at_gamma_ev": 0.652, "failures": ["It gave no response to a field. Its ε∞ was very uneven or far too large, as a level in the gap can make it, and is left out."], "structure_from_the_learned_potential": {"cubic_cell_side_angstrom": 10.949, "positions_angstrom": {"N": [[1.859, 2.476, 5.229], [3.599, 6.456, 6.113], [10.344, 10.615, 9.117], [6.112, 8.763, 4.241], [1.429, 7.091, 2.077], [10.855, 4.013, 3.91], [8.97, 6.377, 10.944], [5.692, 5.835, 4.45], [3.685, 7.35, 3.569], [9.878, 0.46, 0.876], [0.892, 6.892, 10.051], [5.175, 3.429, 10.896], [2.568, 2.774, 7.905], [8.726, 1.547, 9.077], [1.793, 0.736, 1.489], [6.29, 10.507, 6.597], [3.845, 9.206, 5.714], [2.466, 4.016, 10.34], [1.015, 9.355, 0.027], [10.194, 6.973, 3.835], [3.97, 1.022, 6.241], [1.414, 8.051, 4.929], [7.294, 4.077, 9.241], [1.436, 10.642, 5.784], [1.673, 5.451, 7.965], [4.666, 4.882, 8.338], [8.704, 2.437, 2.692], [4.327, 0.809, 10.756], [5.881, 6.15, 10.56], [9.888, 5.295, 8.367], [3.755, 5.348, 1.48], [7.717, 6.816, 8.651], [6.886, 1.072, 1.138], [0.127, 9.608, 2.802], [4.429, 3.73, 5.889], [3.422, 7.794, 0.317], [9.992, 9.313, 5.373], [10.451, 1.105, 4.451], [0.432, 2.107, 9.893], [8.434, 10.678, 3.221], [10.621, 4.567, 0.095], [6.097, 2.223, 7.666], [2.717, 4.934, 3.977], [0.949, 8.564, 7.814], [0.047, 1.5, 7.238], [2.133, 0.098, 8.836], [5.768, 7.36, 1.886], [8.234, 4.895, 3.935], [3.455, 7.516, 8.659], [8.141, 6.982, 5.801], [5.785, 7.821, 7.054], [7.114, 4.734, 6.71]], "Si": [[0.584, 7.965, 3.335], [4.128, 5.208, 5.024], [10.381, 5.898, 9.974], [8.11, 5.18, 8.169], [7.977, 10.079, 6.903], [7.188, 2.303, 9.098], [3.658, 3.781, 0.668], [7.762, 3.904, 2.47], [0.459, 10.473, 1.281], [5.917, 1.73, 10.919], [4.211, 8.599, 9.907], [7.602, 9.144, 3.229], [1.624, 3.605, 3.898], [9.986, 10.452, 3.955], [9.355, 5.117, 1.144], [5.408, 7.33, 3.538], [0.663, 1.275, 5.669], [7.278, 5.567, 5.176], [2.807, 4.318, 8.666], [4.687, 6.646, 0.776], [3.074, 10.642, 5.862], [0.908, 3.411, 10.933], [1.328, 1.641, 8.492], [0.892, 9.816, 9.204], [9.568, 0.609, 7.86], [1.748, 7.104, 8.54], [7.447, 7.028, 10.391], [4.481, 6.745, 7.552], [3.853, 10.856, 9.32], [8.332, 0.913, 1.898], [5.579, 9.091, 5.856], [1.14, 2.35, 2.01], [5.263, 0.717, 7.415], [3.324, 1.359, 1.06], [9.999, 1.022, 10.196], [5.776, 4.626, 9.857], [10.263, 2.454, 3.338], [1.672, 7.753, 0.433], [7.506, 7.757, 7.251], [9.834, 5.34, 3.462], [9.034, 7.935, 4.676], [0.661, 9.066, 6.116], [6.678, 8.623, 1.033], [2.8, 6.127, 2.697], [3.196, 2.577, 6.284], [5.681, 3.815, 7.108], [0.136, 4.913, 7.153], [3.065, 7.749, 5.11]]}}, "structure_relaxed_by_dft": {"cubic_cell_side_angstrom": 10.949, "positions_angstrom": {"N": [[1.86, 2.487, 5.207], [3.608, 6.447, 6.116], [10.341, 10.63, 9.101], [6.043, 8.777, 4.245], [1.414, 7.106, 2.092], [10.91, 4.047, 3.809], [8.94, 6.332, 0.008], [5.717, 5.847, 4.463], [3.689, 7.335, 3.572], [9.901, 0.478, 0.84], [0.876, 6.888, 10.059], [5.12, 3.399, 10.933], [2.507, 2.796, 7.869], [8.687, 1.518, 9.026], [1.793, 0.699, 1.488], [6.19, 10.513, 6.662], [3.83, 9.189, 5.738], [2.455, 4.026, 10.308], [1.013, 9.358, 0.013], [10.15, 7.022, 3.855], [3.951, 1.04, 6.264], [1.433, 8.027, 4.917], [7.264, 4.065, 9.28], [1.468, 10.657, 5.732], [1.651, 5.468, 7.949], [4.642, 4.866, 8.355], [8.805, 2.459, 2.577], [4.307, 0.789, 10.84], [5.864, 6.133, 10.584], [9.862, 5.288, 8.406], [3.718, 5.37, 1.46], [7.692, 6.831, 8.689], [6.954, 1.088, 1.048], [0.128, 9.605, 2.767], [4.426, 3.739, 5.9], [3.406, 7.816, 0.31], [10.117, 9.328, 5.322], [10.514, 1.122, 4.345], [0.37, 2.164, 9.838], [8.469, 10.696, 3.151], [10.637, 4.571, 0.159], [6.078, 2.227, 7.673], [2.737, 4.934, 3.973], [0.964, 8.584, 7.809], [0.002, 1.428, 7.184], [2.097, 0.143, 8.849], [5.754, 7.372, 1.878], [8.265, 4.884, 3.989], [3.443, 7.523, 8.657], [8.18, 6.975, 5.86], [5.789, 7.784, 7.052], [7.095, 4.747, 6.748]], "Si": [[0.557, 7.985, 3.344], [4.147, 5.212, 5.019], [10.371, 5.894, 10.007], [8.073, 5.194, 8.215], [7.944, 10.082, 6.538], [7.155, 2.287, 9.105], [3.567, 3.726, 0.732], [7.784, 3.877, 2.54], [0.484, 10.504, 1.27], [5.855, 1.714, 10.923], [4.186, 8.641, 9.908], [7.555, 9.234, 3.381], [1.651, 3.605, 3.876], [10.016, 10.463, 3.917], [9.34, 5.113, 1.175], [5.403, 7.331, 3.531], [0.664, 1.27, 5.62], [7.301, 5.589, 5.219], [2.786, 4.323, 8.65], [4.657, 6.651, 0.77], [3.103, 10.659, 5.791], [0.92, 3.406, 10.906], [1.267, 1.647, 8.454], [0.889, 9.836, 9.202], [9.507, 0.521, 7.804], [1.737, 7.116, 8.543], [7.428, 7.025, 10.415], [4.478, 6.756, 7.556], [3.799, 10.927, 9.376], [8.389, 0.901, 1.814], [5.568, 9.095, 5.896], [1.439, 2.365, 1.92], [5.21, 0.722, 7.466], [3.59, 0.854, 1.524], [9.978, 1.036, 10.153], [5.736, 4.602, 9.899], [10.382, 2.46, 3.206], [1.658, 7.764, 0.442], [7.526, 7.835, 7.294], [9.837, 5.38, 3.483], [9.001, 8.027, 4.753], [0.714, 9.082, 6.088], [6.704, 8.621, 1.081], [2.791, 6.138, 2.692], [3.184, 2.587, 6.275], [5.665, 3.815, 7.134], [0.12, 4.853, 7.201], [3.076, 7.74, 5.11]]}}, "run_times": ["melt and quenches on learned NEPs in LAMMPS, and an anneal on PET-MAD-S 1.6, 6 runs (100 atoms): 4,340 to 5,564 s each on 4 vCPUs (AMD EPYC).", "r²SCAN+rVV10 relaxation in VASP, 6 runs (100 atoms): 326 to 2,060 s each on 16 vCPUs (AMD EPYC, Intel Xeon).", "r²SCAN response to a field in VASP, 4 runs (100 atoms): 1,260 to 2,058 s each on 16 vCPUs (AMD EPYC, Intel Xeon).", "r²SCAN response to a field in VASP (again, by damped steps, as the Born charges had missed their sum rule), 3 runs (100 atoms): 4,617 to 8,484 s each on 16 vCPUs (AMD EPYC).", "r²SCAN+rVV10 force constants in VASP, 4 runs (100 atoms): 563 to 884 s each on 16 vCPUs (AMD EPYC, Intel Xeon).", "r²SCAN+rVV10 elastic constants in VASP, 6 runs (100 atoms): 1,132 to 1,371 s each on 16 vCPUs (AMD EPYC).", "HSE06 levels in VASP, 4 runs (100 atoms): 91 to 135 s each on 16 vCPUs (AMD EPYC).", "r²SCAN optical spectrum in VASP, 4 runs (100 atoms): 385 to 462 s each on 16 vCPUs (AMD EPYC)."]}